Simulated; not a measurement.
{"formula": "Eu2Co2GeC", "space_group": "Immm", "property": "relaxed structure and formation energy", "method": {"name": "r²SCAN", "program": "dft", "known_error": "On magnetic metals in our tests, it missed measured formation enthalpies by 0.08 eV per atom and volumes by 2% on average. Its competing phases and elements may have used any of our builds. Put on one zero, their energies agreed within 0.13 meV per atom in nine of ten, but about one magnetic run in fifty ended in another state."}, "notes": ["A learned potential took the relaxation's first steps, and DFT finished it. No distortion of lower symmetry was looked for, except any that an order of spins or orbitals brings, so the crystal may be unstable against one.", "The hull is built from a list of measured and predicted phases of these elements, in the same method. Most of those were relaxed by a learned potential and then loosely by DFT, which in a few left the potential's cell as it was.", "In our tests the cohesive energies of 22 transition metals missed by 0.4 eV per atom on average, and a compound carries its elements' errors in proportion.", "The states at the Fermi level are averaged over about 0.1 eV.", "Our list of phases has no other structure of this formula, so none was compared.", "A non-collinear magnetic order, of which none was calculated, may be lower.", "r²SCAN can give a metal moments that are too large, or that the real one lacks, and can choose the wrong order."], "caution": "Some of these results are doubtful; see the notes after them.", "values": {"formation_energy_eV_per_atom": -0.312, "energy_above_hull_meV_per_atom": 62, "cohesive_energy_eV_per_atom": 4.53, "band_gap_eV": 0.0, "states_at_fermi_level_per_eV_per_atom": 0.74, "unenhanced_sommerfeld_coefficient_mJ_per_K2_per_mol_of_atoms": 1.74, "density_g_per_cm3": 7.64, "volume_Å3_per_atom": 18.34, "magnetic_order": "antiferromagnetic", "kind_of_order_is_decided_in_this_method": true, "net_moment_μB_per_formula_unit": 0.0, "dimensions_of_bonding": 3, "is_polar": false, "nearest_neighbours_Å": {"Co–C": 1.76, "Co–Ge": 2.37, "Eu–C": 2.65}, "neighbours": {"Eu": "2 C at 2.65 Å (100° apart), 6 Co (2 at 3.08 and 4 at 3.18 Å), 5 Eu (1 at 3.42 and 4 at 3.79 Å) and 4 Ge (2 at 3.46 and 2 at 3.47 Å)", "Co": "1 C at 1.76 Å, 2 Ge at 2.37 Å, 1 Co at 2.49 Å and 6 Eu (2 at 3.08 and 4 at 3.18 Å)", "Ge": "4 Co at 2.37 Å and 8 Eu (4 at 3.46 and 4 at 3.47 Å)", "C": "2 Co at 1.76 Å (180° apart) and 4 Eu at 2.65 Å [CCo₂Eu₄ octahedron, angles 80 to 100°]"}, "lowest_mixture_of_other_formulas": [{"formula": "Eu5Ge3", "space_group": "I4/mcm", "share_of_atoms": 0.333, "formation_energy_eV_per_atom": -0.739, "structure_is_from": "the Materials Project"}, {"formula": "EuCoC2", "space_group": "Cc", "share_of_atoms": 0.333, "formation_energy_eV_per_atom": -0.181, "structure_is_by_analogy": true}, {"formula": "Co", "share_of_atoms": 0.25}, {"formula": "EuGe", "space_group": "Cmcm", "share_of_atoms": 0.083, "formation_energy_eV_per_atom": -0.809, "structure_is_from": "the Materials Project"}], "energy_above_that_mixture_meV_per_atom": 62}, "structure": {"cell": {"a": 4.041, "b": 6.013, "c": 9.057}, "sites": [["Eu", "4i", 0, 0, 0.3113], ["Co", "4g", 0, 0.2069, 0], ["Ge", "2b", 0, 0.5, 0.5], ["C", "2d", 0.5, 0, 0.5]], "relaxed_in": "r²SCAN", "before_relaxation": {"source": "a calculated one, made by putting other elements into a structure from the Materials Project or the Crystallography Open Database and relaxing it with the learned potential PET-OMat", "space_group": "Immm", "cell": {"a": 4.043, "b": 6.047, "c": 9.119}, "sites": [["Eu", "4i", 0, 0, 0.3133], ["Co", "4g", 0, 0.2089, 0], ["Ge", "2b", 0, 0.5, 0.5], ["C", "2d", 0.5, 0, 0.5]]}}, "notes_on_the_results": {"notes": ["The formation energy is relative to distorted bcc Eu (antiferromagnetic in r²SCAN), ferromagnetic fcc Co (lower in r²SCAN than its usual form), diamond Ge and graphite.", "r²SCAN puts Eu's filled 4f levels too high, which narrows the gap of a compound of divalent Eu or closes it, and its volume can be 5% too small. It also binds trivalent Eu too weakly, by about 0.6 eV for each Eu atom beyond its usual error, in our test against measurement. r²SCAN puts the magnetic metals Cr, Fe and Co too low in energy beside many of their compounds, so one that has been made can seem unstable, most of all where that element is among its competing phases. In our tests, the formation energies of CoSb, Co₂P, Zr₂Co, HfCo₂, FeGe, FeSi and Cr₃Si lay about 0.1 to 0.2 eV per atom above measured ones, but those of Pt's alloys with Cr or Fe (CrPt₃, FePt, FePt₃ and Fe₃Pt) lay about as far below.", "In its magnetic order, a distortion shifts atoms by up to 0.03 Å, which is averaged out in the structure that is given."]}, "run_times": {"relaxation_and_ground_state": ["The learned potential PET-OMat, first guess at the structure, which DFT may not use (6 atoms): 7 s on 4 vCPUs (Intel Xeon).", "r²SCAN single point, 7 runs (6 atoms, spin-polarised): from 11 s (96 k-points) to 60 s (864 k-points) on 4 vCPUs (Intel Xeon), summing to 3.9 min.", "r²SCAN single point, 11 runs (12 atoms, spin-polarised): from 10 s (288 k-points, light settings) to 33 s (512 k-points) on 16 vCPUs, summing to 3.4 min.", "r²SCAN relaxation, 4 runs (spin-polarised): from 14 s (6 atoms, 320 k-points, 5 steps) to 24 s (12 atoms, 175 k-points, 5 steps) on 16 vCPUs, summing to 70 s.", "r²SCAN single point with band energies (12 atoms, 512 k-points, bands at 282 k-points, spin-polarised): 1.7 min on 16 vCPUs (Intel Xeon).", "Together these used 1.9 vCPU-hours."]}}